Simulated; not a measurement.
{"molecule": "InMe2I", "what": "The cross section and rate for the ionisation of iododimethylindium by electrons, with its polarisability, in the gas", "formula": "C2H6IIn", "ligands": {"Me": "methyl"}, "about": "Each species is calculated as one molecule in vacuum, in its lowest form found. Molecules are chosen to fill series, and some have never been made.", "series": ["The ions of MMe2I, in the gas", "The ions of InIX2, in the gas", "The ions of InMe2X, in the gas", "The ions of InMeₙI, in the gas", "The ions of InMe₃₋ₙIₙ, in the gas"], "method": {"structure": "The lowest form found of the neutral, a singlet, from starts that the learned potential OrbMol-v2 proposed. It was relaxed in ωB97X-D3(BJ), in PySCF.", "cross_section": "The binary-encounter-Bethe (BEB) model of Kim and Rudd (Phys. Rev. A 50, 3954), a formula with no fitted constant, on the binding and kinetic energies of Hartree–Fock orbitals from PySCF 2.15.1. Those are in def2-TZVP. The level with the largest share (94%) of the orbital that ωB97X-D3(BJ)'s ion lacks is moved to ωB97M-V's vertical ionisation energy, as is any that lies above that, and the others keep Hartree–Fock's energies, which are often too deep. The rates depend strongly on those levels, so they're rougher than the peak. It's the total over all the ions that a collision gives, but leaves out excitation followed by autoionisation. Orbitals of like energies are listed together. Atoms beyond Ne have that basis uncontracted, and SBKJC core potentials, after Huo and Kim (Chem. Phys. Lett. 319, 576). Ionisation from those cores is left out.", "on_G₀W₀'s_levels": "The same sum, on ωB97X-D3(BJ)'s orbitals in that basis, with their binding energies from PySCF's G₀W₀ (density-fitted, by analytic continuation), and with no level moved. Each estimates a band of the photoelectron spectrum, without spin–orbit coupling, though beyond about 20 eV a real band often breaks up into satellites. Levels that DFT puts deeper than 40 eV only keep DFT's energies, and are marked so. A level's make-up is Löwdin's, in the free atoms' orbitals.", "dipole_and_polarisability": "ωB97M-V without its VV10 term, in PySCF, with all electrons in x2c-TZVPPall and diffuse functions. The polarisability is the electronic part alone, from the dipole in small static fields."}, "checks_against_measurements": ["On 13 measured peak cross sections of main-group molecules (etchants, CO2 and halides of Si, Ga, Ge and Sn), BEB on Hartree–Fock's levels is off by a mean of 1.54 Å² (20.6%), and it misses the limits that were set beforehand (20% in values, 50% in their differences, and 85% of those with the right sign). Its mean signed error is -9.8%, and its largest is 3.71 Å². Its differences between related molecules are 38% off, and 10 of the 11 that are clearly not zero have the right sign. On those 13, BEB on G₀W₀'s levels is off by 22.7%, and misses the limits too. On 7 more (alcohols, oxides of nitrogen and C2H2), which are too few to judge, the two are off by 12.5% and 20.6%, or 16.1% and 19.5% with a rough value for SiMe4.", "The rates, and the cross sections away from the peak, aren't checked.", "On 240 measured photoelectron bands up to 20 eV, of 50 small closed-shell molecules with no metal (matched in order), G₀W₀ is off by a mean of 0.24 eV (1.6%) and at most 1.0 eV, which passes the limit of 3% that was set beforehand. On 58 measured first bands of closed shells, many with heavy atoms, G₀W₀ is off by a mean of 0.15 eV (1.3%) and at most 0.5 eV, which passes the limit of 3% that was set beforehand. Radicals' aren't checked.", "On 16 measured polarisabilities (of hydrides, halides, three metallocenes and OsO4), ωB97M-V is off by a mean of 0.31 Å³ (3.6%), which passes the limit of 6% that was set beforehand, as do its trends. It had no case like this one, so this counts as unchecked."], "vertical_ionisation_energy_eV": {"ωB97M-V": 8.92, "PBE0-D3(BJ)": 8.72, "r²SCAN-D4": 8.58, "B2GP-PLYP-D3(BJ)": 8.87, "CCSD(T)": 8.95}, "Hartree–Fock_orbitals_[binding_eV,kinetic_eV,electrons]": [[9.4, 17.6, 2, "moved to the ionisation energy"], [9.7, 12.8, 2], [10.3, 20.7, 2], [10.8, 26.2, 2], [14.0, 21.7, 2], [15.2, 25.9, 8], [23.3, 14.8, 2], [25.1, 40.0, 4], [28.4, 117.9, 10], [97.7, 89.6, 6], [145.0, 59.7, 2], [305.3, 435.9, 4]], "BEB_cross_section_Å²": {"10 eV": 0.317, "12 eV": 1.67, "15 eV": 3.72, "20 eV": 7.36, "30 eV": 11.7, "50 eV": 14.9, "70 eV": 15.3, "100 eV": 14.5, "200 eV": 11.2, "500 eV": 6.52, "1000 eV": 3.96}, "its_peak": {"eV": 65, "Å²": 15.3}, "BEB_rate_coefficient_for_Maxwellian_electrons_m³_per_s": {"kT = 2 eV": {"value": 7.5e-16, "with_the_methods'_highest_and_lowest_ionisation_energies": [7.5e-16, 8.4e-16]}, "kT = 3 eV": {"value": 5.1e-15, "with_the_methods'_highest_and_lowest_ionisation_energies": [5.1e-15, 5.5e-15]}, "kT = 5 eV": {"value": 2.8e-14, "with_the_methods'_highest_and_lowest_ionisation_energies": [2.8e-14, 2.9e-14]}, "kT = 10 eV": {"value": 1.2e-13, "with_the_methods'_highest_and_lowest_ionisation_energies": [1.2e-13, 1.3e-13]}}, "on_G₀W₀'s_levels": {"G₀W₀_levels_[binding_eV,kinetic_eV,electrons,make-up]": [[9.1, 19.0, 2, "79% I 5p"], [9.4, 13.1, 2, "94% I 5p"], [9.9, 21.8, 2, "65% I 5p"], [10.3, 26.4, 2, "60% C 2p"], [13.4, 22.3, 2, "40% C 2p, 35% In 5s"], [14.3, 26.5, 8, "58% C 2p, 37% H 1s"], [20.2, 22.5, 2, "72% I 5s"], [22.0, 41.8, 4, "42% C 2s, 34% H 1s"], [24.7, 114.5, 10, "94% In 4d"], [85.5, 89.9, 6, "100% In 4p", "DFT's"], [128.6, 60.5, 2, "99% In 4s", "DFT's"], [279.4, 435.5, 4, "99% C 1s", "DFT's"]], "BEB_cross_section_Å²": {"10 eV": 0.363, "12 eV": 1.87, "15 eV": 4.2, "20 eV": 8.08, "30 eV": 12.9, "50 eV": 16.3, "70 eV": 16.6, "100 eV": 15.7, "200 eV": 12.1, "500 eV": 7.07, "1000 eV": 4.29}, "its_peak": {"eV": 64, "Å²": 16.7}, "BEB_rate_coefficient_for_Maxwellian_electrons_m³_per_s": {"kT = 2 eV": 8.4e-16, "kT = 3 eV": 5.7e-15, "kT = 5 eV": 3.1e-14, "kT = 10 eV": 1.4e-13}, "agreement": "Its first level, at 9.07 eV, is within 1% of ωB97M-V's vertical ionisation energy without its spin–orbit shift. Its peak is 9% above that on Hartree–Fock's levels, and its rate at kT = 3 eV is 11% above theirs."}, "in_ωB97M-V": {"dipole_moment_D": 3.34, "mean_polarisability_Å³": 14.9}, "atoms_in_ωB97X-D3(BJ)_Å": "In 0.000 0.000 0.000; C 0.723 0.562 -1.924; H 0.533 -0.252 -2.625; H 1.803 0.709 -1.867; H 0.254 1.474 -2.294; C -1.416 0.779 1.389; H -1.872 1.705 1.040; H -2.196 0.033 1.555; H -0.916 0.958 2.343; I 1.161 -2.221 0.875", "run_times": ["ωB97X-D3(BJ) relaxations of a neutral species, with its vibrations, and its single points in four functionals and with spin–orbit coupling, and its ions at that structure, its Hartree–Fock orbitals and its dipole in small fields, in PySCF (10 atoms): 491 s on 8 vCPUs (AMD EPYC).", "ωB97X-D3(BJ) single points of a neutral and its cation, with the neutral's Hartree–Fock orbitals and G0W0 levels, in PySCF (10 atoms): 35 s on 4 vCPUs (AMD EPYC)."]}